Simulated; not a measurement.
{"title": "Cl₂ breaking the last Si–Ge back bond of (*Ge)SiCl₃, on Ge(111), with one H on each top Ge atom", "sort": "cleavage of the last back bond", "process": "chemical etching, by neutral molecules or atoms in a vacuum, with no ions, light or solvent", "equation": "(*Ge)SiCl₃ + Cl₂(g) → *GeCl + SiCl₄(g)", "notation": "A star marks an atom that is bound to the rest of the solid, a dot a dangling bond, and (g) one molecule or atom in the gas.", "surface": "Ge(111), with one H on each top Ge atom. In place of one H, a further Si atom with Cl, Cl and Cl was bound to the surface.", "molecules": ["Cl₂, chlorine"], "series": [{"series": "A molecule breaks one of a surface atom's bonds (the proton's relay: none; the surface: Ge(111), with one H on each top Ge atom; the site: 1; the bond: to *Ge (a back bond); the atom's end groups: Cl₃; the atom's bonds to the solid: 1; the added atom: Si)", "what_changes": "the etchant", "here": "Cl₂"}, {"series": "A molecule breaks one of a surface atom's bonds (the etchant: X₂; the proton's relay: none; the surface: Ge(111), with one H on each top Ge atom; the site: 1; the bond: to *Ge (a back bond); the atom's end groups: X₃; the atom's bonds to the solid: 1; the added atom: Si)", "what_changes": "the halogen X", "here": "Cl"}], "method": {"slab": "The slab was cut from the bulk crystal, with 3 bilayers and an H-capped back. The lowest bilayer and its H are held. For this record DFT relaxed all but the 27 held atoms of the slab's 75 (Ge₅₄SiH₁₇Cl₃), in a periodic cell of 12.00 by 12.00 Å at 120° (1.25 nm²) that is 25 Å high. The cell's sides and the held atoms' places were set beforehand, with our DFT code, another plane-wave PAW code.", "dft": "Plane-wave PAW DFT in VASP 6.6.1, with a cutoff of 500 eV, a 2×2 mesh of k-points shifted from Γ by 0.5 and 0.5 of a step, Gaussian smearing of 0.01 eV and a dipole correction. Each gas is one molecule in a box, at the same cutoff. The PAW datasets are VASP's Cl_h, Ge_GW, Ge_d, H_GW and Si, whose projectors are applied in real space on slabs. Of an element's two, the one with the d shell as valence is for its atoms in the bonds that the search named, those that leave, those bound to N, O or F before the step, and a gas's. Structures were converged on r²SCAN+rVV10's own forces, to 0.045 eV/Å unless a doubt says otherwise, by our optimiser, in which a learned potential only chooses the next point. Each energy is then a single point from a fresh start, with its total moment held at a whole number. Where a closed shell on a slab had orbitals that polarise easily, or a narrow gap, a start with opposed moments was tried too, and a triplet if that won, if the gap was narrow or, in r²SCAN+rVV10, if one atom had filled and empty levels close together. A molecule with a small gap was tried at other total moments. Other methods began from r²SCAN+rVV10's moments, and on a slab kept an open shell's total. The lowest state is given, and that search can miss a lower one. The values in HSE06-D3(BJ), rev-vdW-DF2 and RPBE are such single points on r²SCAN+rVV10's structures, and not those methods' own minima or saddles. RPBE has no dispersion term, so can put a state that dispersion binds, as it does a large adsorbed molecule, far too high. Short launches in RPBE start each run, seed its spins, and print the charges of r²SCAN+rVV10's orbitals, which they then hold still. Their energies and forces, of which VASP can warn, aren't used. HSE06's exact exchange is on VASP's coarser grid (PRECFOCK = Fast), which by an estimate puts about 1% of such cases off by 0.02 to 0.05 eV, or over 10% of a small value.", "search": "Paths were searched with the potential PET-MAD (PET-MAD-S 1.6, learned from r²SCAN without spin), with D3(BJ) added. From 1 choice of reacting atoms it relaxed 80 poses with the bonds half made, tried to climb from 2 of them to saddles, and drove the bonds from 26 other starts, and found 0 paths. A path, or another reaction altogether, may exist. Beside those counts, a second search from 22 new starts, with another learned potential, offered DFT no further path. Paths that begin after some other reaction were refused. The lowest product was also sought by a second search, from new starts. A further try sought open lines along which to lead the etchant to the bond, but none looked promising in PET-MAD, so DFT followed none.", "zero_point_terms": "They are harmonic, from the vibrations of 10 atoms at and around the reacting bonds, with all the others held. DFT's are from central differences of 0.03 Å, which soften the turning of an X–H, so that a free H₂'s or HF's reads up to about 200i cm⁻¹. "}, "known_errors": ["Where 17 saddles from the same search were set against experiments, mostly for small molecules on silicon and metals, r²SCAN+rVV10's energy from the gas was off by 0.38 eV on average (70% of their mean size), and too low in 16. Against seven measured activation energies of eliminations from silanes, halodisilanes and germanes in the gas, r²SCAN+rVV10 with zero-point terms was off by 0.18 eV on average (8%), and missed our mark on the changes between like reactions (0.28 eV off, or about 100% of their mean size). On those molecules ωB97M-V (7%) and CCSD(T) (5%) met our marks. The highest step of one atom's removal didn't predict the measured activation energies of eight whole etches of Si and SiO₂, and missed our mark. Three of those, all by halogens or their atoms, had a stage for which no path to a stable product was found, and the other five were off by 0.8 eV on average (about 80%). These checks, and any counts of repeated searches, are from calculations in our DFT code, another code. The quickest 26 of 28 steps that were searched afresh in both codes had the same sort of outcome, though in one a search found only a part of the path. Their r²SCAN+rVV10 barriers and other energies differed by a mean 0.018 eV (under 2%), and by at most 0.05 eV but for two reaction energies (0.13 and 0.28 eV), whose searches probably found different products. The other 2 weren't compared.", "In a random 44 steps with a whole barrier, a harder search from another seed moved that by a mean 0.04 eV (3%), and lowered no highest saddle by over 0.05 eV, but in two it found only a barrier 0.3 or 0.5 eV (5 or 48%) higher. Of eight with a partial or stray path, it lowered one by 1.05 eV (75% of those barriers' mean). Of 11 with no barrier, it gave a saddle in one. ", "Energies are electronic ones, extrapolated to no smearing, with no zero-point, thermal or entropy terms and no spin–orbit coupling. They hold for this slab and coverage, and the slab's size wasn't varied for this case."], "doubts": ["In this step both of the molecule's halves form new bonds. A step in which one atom is taken and the rest escapes as a radical wasn't searched, and may be easier."], "reacting_bonds": {"mechanism_searched": "The reacting Si atom gains Cl, and the Ge atom from which it parts gains Cl.", "where_the_product's_search_began": "directly", "bonds_to_form": ["Si72–Cl76", "Ge46–Cl77"], "bonds_to_break": ["Cl76–Cl77", "Si72–Ge46"]}, "outcome": "No path for this step was found, so the barrier is unknown. The search ended thus: “The search with the potential found no path.” The product is the lowest that a separate search with the potential found, relaxed by DFT.", "values": [{"quantity": "barrier", "definition": "No path was found.", "eV": null}, {"quantity": "reaction energy", "definition": "The energy of the products apart less that of the reactants apart. It's negative where the step releases energy.", "eV": {"r²SCAN+rVV10": -3.0, "HSE06-D3(BJ)": -2.68, "rev-vdW-DF2": -2.69, "RPBE": -3.15}, "agreement": "The slab's 3 methods with dispersion agree on the sign, and span 0.32 eV, or 11% of r²SCAN+rVV10's value. RPBE, without dispersion, has the same sign as r²SCAN+rVV10.", "zero_point_term_to_add_eV": {"r²SCAN+rVV10": 0.02}}], "states": {"about": "All of these are r²SCAN+rVV10's, unless a key names another method. An atom's number is its place in the cell, and a bonded neighbour is any atom within about 1.3 times the sum of the covalent radii, which at a saddle can be a mere contact. A slab's gap and edges are those of the whole thin slab at its k-points, surface states and underside included, so they aren't the material's own. Those points omit Γ, so they can overstate even the slab's gap, and serve only to compare states. Where a molecule has no bound empty level, its LUMO is a state of its box. The dipole is the whole cell's, and is positive where its positive end is on top. Bader's charges are left out where their basins were doubtful, and on a slab with covalent bonds between like atoms, where their signs can mislead. Hirshfeld's are on another scale, and are usually several times smaller. ", "in_order": [{"state": "the surface before the step", "is": "a minimum", "lengths_Å": {"Si72–Ge46": 2.37}, "bonded_neighbours_Å": {"Ge46": "Si72 2.37, Ge39 2.45, Ge40 2.45, Ge37 2.45", "Si72": "Cl75 2.05, Cl74 2.05, Cl73 2.05, Ge46 2.37"}, "hirshfeld_charges_e": {"Ge46": -0.02, "Si72": 0.26}, "gap_eV": {"r²SCAN+rVV10": 1.49, "HSE06-D3(BJ)": 1.82}, "band_edges_from_the_vacuum_eV": {"r²SCAN+rVV10": {"highest_filled": -4.97, "lowest_empty": -3.48}, "HSE06-D3(BJ)": {"highest_filled": -5.17, "lowest_empty": -3.34}}, "dipole_e_Å": -0.19}, {"state": "the arriving gas", "is": "a molecule of Cl₂", "lengths_Å": {"Cl76–Cl77": 1.99}, "bonded_neighbours_Å": {"Cl76": "Cl77 1.99", "Cl77": "Cl76 1.99"}, "hirshfeld_charges_e": {"Cl76": 0.0, "Cl77": 0.0}, "homo_lumo_gap_eV": {"r²SCAN+rVV10": 3.5, "HSE06-D3(BJ)": 4.8}}, {"state": "the surface after the step", "is": "a minimum", "lengths_Å": {"Ge46–Cl77": 2.2}, "bonded_neighbours_Å": {"Ge46": "Cl77 2.20, Ge39 2.44, Ge40 2.44, Ge37 2.44", "Cl77": "Ge46 2.20"}, "hirshfeld_charges_e": {"Ge46": 0.1, "Cl77": -0.16}, "gap_eV": {"r²SCAN+rVV10": 1.49, "HSE06-D3(BJ)": 1.82}, "band_edges_from_the_vacuum_eV": {"r²SCAN+rVV10": {"highest_filled": -4.99, "lowest_empty": -3.51}, "HSE06-D3(BJ)": {"highest_filled": -5.18, "lowest_empty": -3.36}}, "dipole_e_Å": -0.21}, {"state": "the leaving gas", "is": "a molecule of SiCl₄", "lengths_Å": {"Si72–Cl76": 2.02}, "bonded_neighbours_Å": {"Si72": "Cl73 2.02, Cl76 2.02, Cl74 2.02, Cl75 2.02", "Cl76": "Si72 2.02"}, "hirshfeld_charges_e": {"Si72": 0.34, "Cl76": -0.09}, "homo_lumo_gap_eV": {"r²SCAN+rVV10": 7.12, "HSE06-D3(BJ)": 7.91}}]}, "structures": {"about": "Positions in Å of the reacting groups and the atoms that hold them, with the vacuum along +z. The minima and saddles are r²SCAN+rVV10's. The slab is periodic in its plane, so two bonded atoms may be printed a cell apart.", "the surface before the step": "Ge37 1.99 8.09 14.08; Ge39 4.00 4.60 14.08; Ge40 6.02 8.09 14.08; Ge46 4.01 6.93 14.84; Si72 4.02 6.93 17.21; Cl73 2.37 5.97 17.97; Cl74 5.67 5.98 17.96; Cl75 4.02 8.83 17.97", "the surface after the step": "Ge37 1.98 8.10 14.06; Ge39 4.00 4.59 14.06; Ge40 6.02 8.09 14.05; Ge46 4.00 6.93 14.77; Cl77 4.01 6.92 16.97"}, "run_times": ["relaxations with the learned potential PET-MAD and D3(BJ) (75 atoms): 58 s on 8 vCPUs (AMD EPYC).", "r²SCAN+rVV10 relaxation in VASP, with the learned potential PET-MAD choosing the steps (75 atoms): 1,165 s on 16 vCPUs (AMD EPYC).", "r²SCAN+rVV10 single point in VASP, after a rough start in RPBE, 12 runs (72 to 77 atoms): 303 to 533 s each on 32 vCPUs (AMD EPYC, Intel Xeon).", "r²SCAN+rVV10 relaxation in VASP, with the learned potential PET-MAD choosing the steps, 12 runs (72 to 77 atoms): 405 to 2,993 s each on 32 vCPUs (AMD EPYC, Intel Xeon).", "search for the step's paths with the learned potential PET-MAD and D3(BJ), 2 runs (77 atoms): 1,875 to 4,216 s each on 16 vCPUs (AMD EPYC).", "starts for a second search with the learned potential PET-MAD and D3(BJ), 2 runs (77 atoms): 216 to 230 s each on 8 vCPUs (AMD EPYC, Intel Xeon).", "searches for saddles and their ends with a learned potential, and not DFT, 2 runs (77 atoms): 55 to 91 s each on one shared H100.", "search for the lowest product with the learned potential PET-MAD and D3(BJ), 2 runs (77 atoms): 76 to 269 s each on 16 vCPUs (AMD EPYC, Intel Xeon).", "r²SCAN+rVV10 relaxation of a molecule in VASP, with the learned potential PET-MAD choosing the steps, 3 runs (2 to 5 atoms): 92 to 105 s each on 8 vCPUs (AMD EPYC).", "r²SCAN+rVV10 single point of a molecule in VASP, after a rough start in RPBE, 3 runs (2 to 5 atoms): 108 to 134 s each on 8 vCPUs (AMD EPYC).", "first guesses at the step's saddles with the learned potential PET-MAD and D3(BJ) (77 atoms): 272 s on 16 vCPUs (AMD EPYC).", "relaxations with a learned potential, and not DFT (72 atoms): 21 s on one shared H100.", "checks of the proposed structures with the learned potential PET-MAD and D3(BJ) (77 atoms): 45 s on 8 vCPUs (AMD EPYC).", "rev-vdW-DF2 single point of a molecule in VASP, after a rough start in RPBE, 2 runs (2 to 5 atoms): 45 to 137 s each on 8 vCPUs (AMD EPYC).", "RPBE single point of a molecule in VASP, after a rough start in RPBE, 2 runs (2 to 5 atoms): 24 to 50 s each on 8 vCPUs (AMD EPYC).", "HSE06-D3(BJ) single point of a molecule in VASP, after a rough start in RPBE, 2 runs (2 to 5 atoms): 31 s each on 8 vCPUs (AMD EPYC).", "rev-vdW-DF2 single point in VASP, after a rough start in RPBE, 5 runs (72 to 77 atoms): 247 to 409 s each on 16 vCPUs (AMD EPYC, Intel Xeon).", "RPBE single point in VASP, after a rough start in RPBE, 5 runs (72 to 77 atoms): 188 to 359 s each on 16 vCPUs (AMD EPYC, Intel Xeon).", "HSE06-D3(BJ) single point in VASP, after a rough start in RPBE, 5 runs (72 to 77 atoms): 555 to 1,408 s each on 32 vCPUs (AMD EPYC, Intel Xeon).", "r²SCAN+rVV10 force constants by finite differences in VASP, 5 runs (72 to 77 atoms): 2,619 to 10,536 s each on 32 vCPUs (AMD EPYC, Intel Xeon).", "r²SCAN+rVV10 force constants by finite differences in VASP, 2 runs (2 to 5 atoms): 271 to 811 s each on 8 vCPUs (AMD EPYC).", "r²SCAN+rVV10 search for saddles and their ends in VASP, with the learned potential PET-MAD choosing the steps (77 atoms): 86,442 s on 32 vCPUs (Intel Xeon).", "search for open lines to the bond with the learned potential PET-MAD and D3(BJ) (77 atoms): 372 s on 16 vCPUs (AMD EPYC)."]}